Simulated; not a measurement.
{"formula": "RbInSnAs2", "space_group": "C2/m", "property": "refractive index and optical absorption", "method": {"name": "r²SCAN+rVV10 by independent particles, moved to HSE06's gap, without excitons, local fields, phonons or spin–orbit coupling", "program": "dft", "known_error": "In our tests on 54 crystals with direct gaps over 1.2 eV, it missed the refractive index measured below the gap by 3% on average, while Abbe numbers were about a quarter too high, and absorption near the edge was often only half the measured."}, "notes": ["Coordinates of k are in the reciprocal axes of the conventional cell."], "caution": "The crystal's structure or ground state is in some doubt; see the notes after the results.", "values": {"refractive_index_at_long_wavelengths": 3.94, "electronic_permittivity": 16.0, "refractive_index_at_589_nm": 4.88, "refractive_index_at_589_nm_by_polarisation": {"at 16° from c": 3.65, "along b": 5.18, "at 16° from a": 5.8}, "birefringence_at_long_wavelengths": 1.781, "birefringence_at_589_nm": 2.155, "abbe_number": null, "onset_of_direct_absorption_at_1_per_μm_eV": 0.63, "onset_above_band_gap_eV": 0.18, "onset_of_direct_absorption_at_10_per_μm_eV": 1.04, "direct_absorption_at_589_nm_per_μm": 41, "efficiency_of_an_ideal_solar_cell_0.5_μm_thick_by_direct_absorption_percent": 11.0}, "structure": {"cell": {"a": 17.392, "b": 4.292, "c": 9.405, "beta": 121.9}, "sites": [["Rb", "4i", 0.1137, 0, 0.0224], ["In", "4i", 0.4006, 0, 0.3404], ["Sn", "4i", 0.1725, 0, 0.4578], ["As", "4i", 0.2037, 0, 0.7711], ["As", "4i", 0.4517, 0, 0.6851]], "relaxed_in": "r²SCAN+rVV10", "starting_structure": "a calculated one from the Alexandria database"}, "ground_state": {"method": "r²SCAN+rVV10", "program": "dft", "energy_above_hull_meV_per_atom": 47, "magnetic_order": "none"}, "notes_on_the_results": {"notes": ["Every transition is moved up by 0.17 eV, which makes the least direct gap 0.62 eV, as in HSE06. The band gap in HSE06 is 0.45 eV, and without phonons nothing is absorbed between the two.", "The transition across r²SCAN+rVV10's least direct gap, at a point near k = (0, 0.18, 0.5), is allowed: its Kane energy 2|p|²/m is 2.67 eV, as a mean over polarisations.", "Some polarisation reaches 1 per μm at 0.62 eV, and at 1.72 eV all of them do, a spread of 1.09 eV. The first polarisation lies along b and the last at 18° from c, 90° apart.", "Up to 8 eV, the mean ε₂, smoothed by 0.1 eV, has peaks of 8.4 at 0.9 eV, 17 at 2.2 eV and 15 at 3.5 eV.", "Light of 589 nm lies above the direct gap, so the index there is the real part of a complex one, which we haven't tested and which can change fast with the wavelength. The mean index doesn't rise from 656 nm to 486, where it is 4.24 and 3.45, so it has no Abbe number.", "The mean indices, the absorption, its onsets and the efficiency are from n and k averaged over the three principal polarisations, whose permittivities are the eigenvalues of the complex tensor. The electronic permittivity is the mean of those eigenvalues in the static limit, and so needn't be the mean index squared. At 589 nm the three polarisations have indices of 3.67, 5.18 and 5.80, and coefficients 4πk/λ of 6.0, 61 and 55 per μm. The principal polarisations aren't all linear here, so their indices differ from those of linear ones, which give the birefringence. The onsets that are given for single polarisations are for linear ones, which needn't be these. Where the polarisations differ much, a real film or powder can be far from their mean, depending on its grains' size and orientation.", "Sunlight (AM1.5G) offers 66.8 mA/cm² above the band gap of 0.45 eV, of which a film 500 nm thick on a mirror, with no reflection at its front, absorbs 61.2 by direct transitions. With only the radiative loss of a perfect absorber with that gap, a film's efficiency would be 11.0%.", "The onsets share the error of HSE06's gap. In our tests on 27 semiconductors to which it gave under 1 eV, HSE06 missed the measured gap by 0.2 eV on average.", "The remaining notes are on the crystal's structure and ground state.", "In r²SCAN+rVV10, a gap as narrow as this crystal's is often half the real one, or less."]}, "run_times": {"this_property": ["HSE06 single point with band energies, 3 runs (10 atoms, 60 k-points): from 47 s (bands at 17 k-points) to 83 s (bands at 16 k-points) on 16 vCPUs (Intel Xeon), summing to 3.0 min.", "r²SCAN+rVV10 single point with independent-particle optics (10 atoms, 120 k-points, 119 bands, k·p interpolation between the k-points): 2.1 min on 4 vCPUs (Intel Xeon).", "r²SCAN+rVV10 single point with independent-particle optics (10 atoms, 120 k-points, 1 k-point for the optics, 14 empty bands): 58 s on 4 vCPUs (Intel Xeon).", "Together these used 60 vCPU-minutes."]}}